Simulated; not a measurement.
{"fragment": "NiI", "formula": "NiI", "face": "NiAl(110)", "about": "Part of a network of reactions for the thermal atomic layer deposition of NiAl on itself. The slab was cut from the crystal at rev-vdW-DF2's lattice (a = 2.881 Å), and is 6.2 Å thick, with its lowest 50% of atoms held and Al and Ni outermost. In rev-vdW-DF2 it had the lowest surface energy of 8 endings of 5 low-index faces that aren't polar, each in its smallest cell, at chemical potentials midway between those of the film's equilibria with its two neighbouring solids. In rev-vdW-DF2's tests of this slab with Cl, CO and an adatom, a finer k-mesh than the energies' moved an energy of adsorption by up to 0.02 eV (1.2%), a wider cell (where the site was the same) by 0.01 eV (1.1%), and more held layers by 0.04 eV (2.9%), where the percentages are of those energies' mean size.", "method": "Plane-wave PAW DFT. rev-vdW-DF2 made the structures and vibrations, from starts that learned potentials proposed, and r²SCAN+rVV10, optB88-vdW and RPBE are single points on those structures. optB88-vdW is close kin to rev-vdW-DF2, so their agreement shows little, and RPBE has no dispersion, so it binds large fragments too weakly. A star marks what is adsorbed. Each fragment is alone in its cell on a clean face, where a film that grows is crowded and rough. Energies are electronic, with no zero-point energy unless they say so. The slab is Al32Ni32, with its lowest 32 atoms held, in a cell of 0.94 nm² by 22.5 Å, with a dipole correction. Its k-mesh is 2×2 shifted for structures and 3×3 for energies, which are extrapolated from a Gaussian smearing of 0.2 eV. Each energy had a search for lower electronic states. rev-vdW-DF2's also tested for a magnet, and the other methods have spin only where it found one. Free molecules and solids were relaxed in rev-vdW-DF2 too, in cells and meshes of their own, and each method has one cutoff for them and the slab. Atoms count as bonded within 1.22 times the sum of their covalent radii plus 0.1 Å, and hollows of different stacking aren't told apart. Wavenumbers are with the slab held still, so by the reduced mass the stretch of a bond to one of its atoms is too low, by up to about half where that atom is much the lighter.", "search": "The learned potential PET-MAD relaxed 40 starts, which were made by docking it at random sites. It then tried 16 changes to the lowest. Another learned potential relaxed 48 more starts. DFT relaxed 5 of the proposed structures.", "known_errors": ["Against 9 binding energies of H, O and small molecules on Ru, Rh and Ir, derived from measurements, the mean absolute error was 0.33 eV (29% of the mean size) in rev-vdW-DF2, 0.49 (43%) in r²SCAN+rVV10, 0.33 (29%) in optB88-vdW and 0.29 (25%) in RPBE. In rev-vdW-DF2, all of them were too strong. RPBE's error is mostly that of NH₃ and two alkanes, which it binds too weakly or not at all. In rev-vdW-DF2, 7 differences between them of over 0.2 eV (0.61 on average) were 25% off, and 100% had the right sign. So rev-vdW-DF2 missed our pass mark (0.2 eV and 25%, with differences under 50% off and 85% right in sign). Trends between faces are barely tested. No measured case had a halogen, a precursor or a large ligand, or was on Mo or a compound.", "In all 26 whole reactions that were checked against tabulated enthalpies (of metal halides, carbonyls and RuO₄), all four methods put the way from the gaseous precursor to the film too far uphill, by a mean 1.6 to 1.9 eV a molecule (47% to 57% of the mean size). Their spread doesn't show this error, and how it's shared among the steps is unknown.", "A random 75 early fragments were searched again, about three times as hard and from another seed. In rev-vdW-DF2 that found a state over 0.1 eV lower (3% of a mean formation energy) in 6 of them, by at most 0.8 eV. The larger ones among them had had about 50 to 65 starts on PET-MAD, where later ones have 112."], "formation_energy_eV": {"reaction": "Ni(solid) + HI(g) → NiI* + 0.5 H2(g)", "rev-vdW-DF2": -0.82, "r²SCAN+rVV10": -0.77, "optB88-vdW": -0.91, "RPBE": -0.49, "range": "0.42 eV, 56% of their mean size (0.14 eV without RPBE)", "signs": "agree"}, "in_rev-vdW-DF2": {"bonded": "Ni to 2 Al and 1 Ni; I to 1 Ni", "bonds_to_the_slab_Å": {"Ni1–Al(s)": [2.28, 2.28], "Ni1–Ni(s)": [2.4], "I2–Ni(s)": [2.69]}, "own_bonds_Å": {"Ni1–I2": 2.45}, "bader_charge_e": -0.96, "bader_charges_e": {"Ni1": -0.69, "I2": -0.27}, "work_function_eV": {"clean": 4.89, "with_it": 4.91}, "d_band_centre_of_the_bonded_atoms_when_clean_eV": -1.53, "largest_move_of_a_slab_atom_Å": 0.17, "wavenumbers_cm-1": "24 50 77 159 180 229", "poses_and_their_eV_above_it_on_the_structures_mesh": [["Ni to 2 Al and 1 Ni; I to 1 Ni", 0.0], ["Ni to 2 Al and 2 Ni; I to 1 Al", 0.02]], "structure_Å": "Ni1 0.00 0.00 1.57; I2 -1.79 1.26 2.67; Al(s) 0.55 1.49 -0.07; Al(s) -1.22 -1.02 -0.07; Ni(s) 1.37 -0.97 -0.15; Ni(s) -2.02 1.43 -0.01"}, "run_times": ["a search for a fragment's poses with the learned potential PET-MAD (66 atoms): 69 s on 16 vCPUs (AMD EPYC).", "relaxations with a learned potential, and not DFT (66 atoms): 6 s on one shared H100.", "rev-vdW-DF2 relaxation of a slab, 6 runs (64 to 66 atoms): 23 to 114 s each on 16 vCPUs (AMD EPYC).", "rev-vdW-DF2 single point on a slab, with a search for lower electronic states, 4 runs (64 to 66 atoms): 11 to 165 s each on 16 vCPUs (AMD EPYC).", "r²SCAN+rVV10 single point on a slab, with a search for lower electronic states, 2 runs (64 to 66 atoms): 71 to 72 s each on 16 vCPUs (AMD EPYC).", "optB88-vdW single point on a slab, with a search for lower electronic states, 2 runs (64 to 66 atoms): 18 to 21 s each on 16 vCPUs (AMD EPYC).", "RPBE single point on a slab, with a search for lower electronic states, 2 runs (64 to 66 atoms): 17 to 19 s each on 16 vCPUs (AMD EPYC).", "rev-vdW-DF2 force constants of an adsorbate by finite differences in the DFT code (66 atoms): 87 s on 16 vCPUs (AMD EPYC)."]}